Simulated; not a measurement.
{"formula": "Ra3Mg2Sb4", "space_group": "C2/m", "property": "band gap", "method": {"name": "HSE06, without phonons or spin–orbit coupling, but for the values that name the coupling", "program": "dft", "known_error": "In our tests HSE06 closed several narrow gaps, of up to 0.3 eV, and an optical one of 0.75 eV. A zero can also be false where the real crystal has a lower symmetry."}, "notes": ["The remaining notes are on the crystal's structure and ground state.", "Nearly all the compounds of Ra from which the hull is built are copies of like elements' compounds, so a missing competing phase is likelier than usual."], "caution": "The crystal's structure or ground state is in some doubt; see the notes after the results.", "values": {"band_gap_eV": 0.0, "band_gap_with_spin_orbit_eV": 0.0}, "structure": {"cell": {"a": 18.527, "b": 4.926, "c": 7.964, "beta": 112.61}, "sites": [["Ra", "2a", 0, 0, 0], ["Ra", "4i", 0.1409, 0, 0.5704], ["Mg", "4i", 0.3231, 0, 0.0269], ["Sb", "4i", 0.2072, 0, 0.184], ["Sb", "4i", 0.4867, 0, 0.3112]], "relaxed_in": "r²SCAN+rVV10", "starting_structure": "a guess, made by putting other elements into another crystal's structure, with its cell estimated from like compounds, by learned potentials and a fit to DFT's volumes"}, "ground_state": {"method": "r²SCAN+rVV10", "program": "dft", "energy_above_hull_meV_per_atom": 0, "band_gap_eV": 0.0, "band_gap_with_spin_orbit_eV": 0.0, "magnetic_order": "none"}, "notes_on_the_results": {"notes": ["The bands touch, cross or nearly do, so any gap is under 0.05 eV.", "The band edges aren't followed once the gap has closed, so how far the bands overlap or have crossed is unknown.", "When HSE06 is made self-consistent with spin–orbit coupling, any gap is still under 0.05 eV.", "The remaining notes are on the crystal's structure and ground state.", "The ground state's bands, in r²SCAN+rVV10, touch or overlap only slightly, and that functional can close a real gap."]}, "run_times": {"this_property": ["HSE06 single point with band energies (9 atoms, 48 k-points, bands at 6 k-points): 41 s on 32 vCPUs (Intel Xeon).", "HSE06+SOC single point with band energies (9 atoms, 48 k-points, bands at 4 k-points): 7.4 h on 16 vCPUs (Intel Xeon).", "Together these used 119 vCPU-hours."]}}